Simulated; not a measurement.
{"formula": "Y2Ti2O7", "space_group": "Fd-3m", "property": "the elastic constants, and the bulk, shear and Young's moduli, in a hybrid", "method": {"name": "small strains in a hybrid, starting from the crystal as relaxed in HSEsol", "program": "dft", "run_in": "HSEsol", "as_run": ["The DFT code strained the relaxed crystal in HSEsol. Its stresses are corrected for a coarse k-mesh by runs of r²SCAN."], "in_general": "The crystal is strained slightly along each independent direction, in the hybrid that relaxed it and its own magnetic order. Each cell's atoms are relaxed on a coarse k-mesh, and r²SCAN's change of stress on a fine one corrects for that, except in a magnetic or correlated insulator, or where a strain nearly closes r²SCAN's gap. The moduli are Hill's means at 0 K. The DFT code relaxes the crystal and each strained cell's atoms, and gives the stresses. Our own scripts combine them and fit the constants."}, "notes": ["The DFT code strained the relaxed crystal in HSEsol. Its stresses are corrected for a coarse k-mesh by runs of r²SCAN."], "values": {"bulk_modulus_in_GPa": 218, "shear_modulus_in_GPa": 118, "Young's_modulus_in_GPa": 300}, "structure": {"origin_choice": 2, "cell": {"a": 9.993}, "sites": [["Y", "16c", 0, 0, 0], ["Ti", "16d", 0.5, 0.5, 0.5], ["O", "8a", 0.125, 0.125, 0.125], ["O", "48f", 0.4203, 0.125, 0.125]], "relaxed_in": "HSEsol", "starting_structure": "a measured one from the Crystallography Open Database"}, "notes_on_the_results": {"notes": ["Elastic constants in GPa (atoms relaxed under strains of about 1%): C₁₁ = 386, C₁₂ = 134, C₄₄ = 113.", "A polycrystal, by Hill's mean: bulk modulus 218 GPa, shear modulus 118 GPa, Young's modulus 300 GPa, Poisson's ratio 0.27.", "Held at the hybrid's lattice and not its own, and with its atoms relaxed, r²SCAN gives a bulk modulus of 230 GPa and a shear modulus of 118 GPa."]}, "run_times": {"this_calculation": ["r²SCAN relaxation in a fixed cell for the elastic constants (22 atoms, 4×4×4 k-mesh, 3 steps): 19 s on 4 vCPUs (AMD EPYC).", "r²SCAN relaxation in a fixed cell for the elastic constants, 2 runs (22 atoms, 4×4×4 k-mesh, 5 steps): 16 to 30 s each on 16 vCPUs (AMD EPYC).", "HSEsol relaxation in a fixed cell for the elastic constants, 2 runs (22 atoms, 16 k-points, 4 steps): 69 s to 2.4 min each on 16 vCPUs.", "r²SCAN single point for the elastic constants, 4 runs (22 atoms): from 6 s (16 k-points) to 18 s (4×4×4 k-mesh) on 4 vCPUs, summing to 52 s.", "Together these used 74 vCPU-minutes."]}}